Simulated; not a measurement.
{"formula": "YPdF5", "space_group": "P-1", "property": "band gap", "method": {"name": "HSE06, without phonons or spin–orbit coupling, but for the values that name the coupling", "program": "dft", "known_error": "We have no test on such crystals, and in our tests on nine compounds of Pd, Pt or Ir without moments, none an oxide, fluoride or chloride, HSE06 missed the measured gap by 0.3 eV on average, either way."}, "notes": ["If this gap lies between the filled and the empty d levels of Pd, excitations within that shell can absorb light far below it.", "Coordinates of k are in the reciprocal axes of the conventional cell."], "structure": {"cell": {"a": 4.328, "b": 5.084, "c": 5.772, "alpha": 91.44, "beta": 99.17, "gamma": 112.69}, "sites": [["Y", "1a", 0, 0, 0], ["Pd", "1g", 0, 0.5, 0.5], ["F", "1d", 0.5, 0, 0], ["F", "2i", 0.1348, 0.3835, 0.8108], ["F", "2i", 0.1769, 0.2512, 0.3439]], "relaxed_in": "r²SCAN", "starting_structure": "a calculated one from the Alexandria database"}, "values": {"band_gap_eV": 3.77, "gap_type": "indirect", "valence_top_at": "zone-boundary point k = (0, 0.5, 0)", "conduction_bottom_at": "Γ", "least_direct_gap_eV": 3.85, "least_direct_gap_at": "Γ", "band_gap_with_spin_orbit_eV": 3.71}, "ground_state": {"method": "r²SCAN", "program": "dft", "energy_above_hull_meV_per_atom": 117, "band_gap_eV": 1.83, "magnetic_order": "none"}, "notes_on_the_results": {"notes": ["The gap with spin–orbit coupling is HSE06's, less the 0.06 eV that the coupling takes from the gap in r²SCAN on this structure."]}, "run_times": {"this_property": ["HSE06 single point with band energies (7 atoms, 90 k-points, bands at 8 k-points): 72 s on 16 vCPUs (AMD EPYC).", "r²SCAN+SOC single point with band energies (7 atoms, 80 k-points, with a search for the band edges): 74 s on 16 vCPUs (AMD EPYC).", "Together these used 39 vCPU-minutes.", "Of these, the runs added for a study of the band edges with spin–orbit coupling used 20 vCPU-minutes."]}}